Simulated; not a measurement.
{"formula": "Mg3Ni2Si3", "space_group": "Cmcm", "property": "optical response and colour of a metal", "method": {"name": "r²SCAN", "program": "dft", "known_error": "In our tests on 21 metals, its reflectance near 633 nm missed the measured one by 4 percentage points in the median, but by 19 to 28 in copper, TiN and AuAl₂, and in an earlier test by 38 in VN."}, "notes": ["The spectrum is that of independent particles, without local fields or spin–orbit coupling. The free electrons' damping isn't calculated, but taken as 0.1 eV. The transitions between bands are smeared by 0.1 eV, and their lifetimes, which would smooth peaks and dips, are left out.", "A reflectance is a flat surface's at normal incidence, and the colour is that of its mirror reflection in daylight. They and ε are means over polarisations. The film is free-standing and has that mean ε, and the sunlight is AM1.5G. The sphere is far smaller than the wavelength, and a value for a range is a mean over photon energy. The dip is the lowest clear local minimum from 390 to 750 nm, and its place is only rough.", "The lowest plasmon is taken as the first energy at which ε₁ rises through zero with an ε₂ under 2, or under 5 if that zero is sharp. The strongest peak of energy loss can lie far higher. Over 8 eV ε₁ often grazes zero, so the plasmon can be many eV wide, and another zero could have counted. Its energy hasn't been tested against measurement."], "values": {"unscreened_plasma_energy_of_free_electrons_eV": 4.73, "least_unscreened_plasma_energy_over_polarisations_eV": 4.04, "polarisation_of_plasmon_and_onset": "along a", "lowest_plasmon_eV": 16.64, "interband_onset_eV": null, "reflectance_percent": {"450 nm": 48, "550 nm": 51, "633 nm": 57, "650 nm": 58}, "permittivity_at_633_nm": {"ε1": -3.8, "ε2": 18}, "dip_in_reflectance": {"wavelength_nm": 480, "reflectance_percent": 46}, "interband_ε2": {"0.5 eV": 73, "0.75 eV": 60, "1 eV": 33, "1.25 eV": 22, "1.5 eV": 19, "2 eV": 17, "3 eV": 16, "5 eV": 7.4}, "plasmonic_quality_−ε1/ε2_at_633_nm": 0.21, "colour_CIELAB": {"L*": 77, "a*": 5, "b*": 4, "C*": 6}, "sunlight_absorbed_by_an_opaque_piece_percent": 39, "daylight_through_a_10_nm_film_percent": 29, "width_of_hyperbolic_range_eV": 0.0, "absorption_of_a_small_sphere_in_water_um2_per_um3": {"400 to 700 nm": 16, "700 to 1350 nm": 5.4}, "mean_interband_ε2_from_800_to_2500_nm": 39}, "structure": {"cell": {"a": 3.969, "b": 9.447, "c": 12.873}, "sites": [["Mg", "4c", 0, 0.1312, 0.25], ["Mg", "8f", 0, 0.4208, 0.1158], ["Ni", "8f", 0, 0.2893, 0.5953], ["Si", "4c", 0, 0.835, 0.25], ["Si", "8f", 0, 0.1205, 0.0362]], "relaxed_in": "r²SCAN", "starting_structure": "a guess, made by putting other elements into a known structure and scaling its cell"}, "ground_state": {"method": "r²SCAN", "program": "dft", "energy_above_hull_meV_per_atom": 18, "magnetic_order": "none"}, "notes_on_the_results": {"notes": ["The free electrons' plasma energy is 4.73 eV (5.6 along a, 4.0 along b and 4.5 along c). The plasmon is given for light polarised along a, where the crystal conducts best. That polarisation's ε₁ first rises through zero at 2.42 eV, but with an ε₂ of 9.7 that is too damped to count as a plasmon. The lowest zero that is sharp, or has little loss, is the plasmon at 16.64 eV.", "For light polarised along a, the ε₂ of the transitions between bands is already over 1 at 0.3 eV, the lowest energy that is looked at, so no onset is given. A clear window, in which it stays under 1 just above the plasmon, is looked for only where the plasmon lies under 5 eV.", "At 633 nm, by axis, ε is −5.3 + 12i along a, 0.53 + 22i along b and −6.6 + 20i along c. Depending on the polarisation, it reflects 56% along a, 55% along b and 61% along c, a contrast of 6 points.", "The absorption of a small sphere of it in water has no strong, clear peak between 0.5 and 5 eV, but rises to 73 μm² per μm³ by 5 eV. The sphere's plasmon needs ε₁ near −3.5 and a small ε₂.", "From 2.21 eV to 3.46 eV, ε₁ is negative for one polarisation and positive for another, and that is the widest of several such stretches. But to count as hyperbolic it has to be larger in size than ε₂ in both, and no such range is 0.05 eV wide. Within that stretch it comes nearest at 2.87 eV, where ε is 3.5 + 14i along a, 2.8 + 18i along b and −3.8 + 16i along c."]}, "run_times": {"this_property": ["r²SCAN single point with independent-particle optics (16 atoms, 288 k-points, 144-point k-mesh for the optics, 175 bands, k·p interpolation between the k-points): 26 s on 16 vCPUs (AMD EPYC)."]}}